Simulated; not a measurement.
{"material": "amorphous Zr₀.₆Tm₀.₄O₁.₈ on 4H-SiC", "family": "amorphous insulators on GaN and silicon carbide", "design": {"channel": "4H-SiC", "host": "Zr", "guest": "Tm", "share": 0.4, "nitrogen": 0}, "what": "one cell of amorphous Zr₀.₆Tm₀.₄O₁.₈", "formula": "Tm14Zr21O63", "method": "Quenched from the melt with the learned potential PET-MAD, which also gave the vibrations, and relaxed with its cell in r²SCAN (our DFT code). The gap with vibrations is from one snapshot, so its difference from the gap at rest is noisy. A gap is at Γ. It passes over one filled level for every 20 anions, and up to as many empty ones that are spread over fewer than ten atoms. The optical permittivity is from r²SCAN in VASP.", "check_against_measurements": {"summary": "Barriers for holes were compared with 18 photoemission values from three groups, mostly of simple oxides on GaN. A change of insulator within one group's values was 0.63 eV off, against 1.03 eV for predicting no change, but among the metal oxides alone it was hardly better than predicting no change. Barriers for electrons failed the same check (1.6 eV off, no better than no change), and oxynitrides, the interface's own dipole and the other properties are unchecked.", "properties": {"barrier for holes": {"bar": "missed, with an error in a change of 0.63 eV, where 0.5 was allowed and predicting no change gives 1.03", "least_change_taken_as_resolved": "0.65 eV"}}, "failed": {"barrier for electrons": "an error in a change of 1.63 eV, against a bar of 0.50 and 1.60 for predicting no change"}}, "known_limit": "Against 12 measured cases on GaN and SiC, ten of this method's conduction edges were within about 0.8 eV, as often high as low. MgO's was about 3 eV too low, and that of an oxide of Al and Ti 1.5 eV too high. So a change in the barrier for electrons between insulators was no better than predicting none. Where our DFT code holds a lanthanide's 4f shell in the core, it uses pslibrary's PAW files with an added f projector. That projector was set by agreement with VASP, so a repeat in VASP isn't wholly independent.", "caveats": ["The learned potential treated Tm as Lu. DFT has Tm with its 4f shell in the core, so the edges leave out any 4f levels.", "By our own rule, a cell is partly crystallised if its cations' strongest Bragg peak is over half a perfect crystal's. Glassy ones have 0.15 to 0.4 of it, and some lie between.", "The hybrid's gaps of these glasses can miss those of real films by about 2 eV either way. Silica's is 9.9 eV against a measured 8.9 (Afanas'ev and Stesmans, 2000), and MgO's barriers on GaN are 2.3 eV for holes and 0.1 for electrons, against a measured 1.2 and 2.8 (Supardan and colleagues, 2019)."], "quench_ps": 14.7, "partly_crystallised": false, "density_g_cm3": 6.496, "optical_permittivity_zz": 4.164, "gap_ev": {"r2scan": 4.353, "hse06": 5.427, "dielectric_dependent_pbe0": 6.102, "dielectric_dependent_pbe0_with_vibrations": 5.805}, "cations": {"Tm": {"anions_around": 6.714, "median_bond_angstrom": 2.244}, "Zr": {"anions_around": 6.19, "median_bond_angstrom": 2.116}}, "largest_force_left_ev_angstrom": 0.02, "structure_from_learned_potential": {"lattice_angstrom": [[11.07, 0.0, 0.0], [0.0, 11.07, 0.0], [0.0, 0.0, 11.07]], "sites_fractional": [["Tm", 0.7972, 0.177, 0.7387], ["O", 0.219, 0.9325, 0.1934], ["O", 0.2103, 0.5097, 0.3643], ["O", 0.0402, 0.1271, 0.4096], ["Tm", 0.6758, 0.5892, 0.7981], ["Zr", 0.3509, 0.1831, 0.424], ["Zr", 0.8713, 0.0563, 0.41], ["Zr", 0.1601, 0.6095, 0.0653], ["O", 0.9961, 0.3855, 0.4319], ["O", 0.2347, 0.2303, 0.2902], ["O", 0.5489, 0.5284, 0.6647], ["Zr", 0.8192, 0.7463, 0.5756], ["O", 0.6982, 0.7739, 0.7294], ["O", 0.0587, 0.0064, 0.0311], ["O", 0.4066, 0.0503, 0.3176], ["Zr", 0.4984, 0.6444, 0.5256], ["Zr", 0.2845, 0.1507, 0.7043], ["O", 0.1099, 0.3101, 0.9482], ["Tm", 0.963, 0.5364, 0.7607], ["Zr", 0.3716, 0.8452, 0.2602], ["O", 0.7989, 0.5636, 0.6527], ["O", 0.9394, 0.0124, 0.7975], ["O", 0.3336, 0.7044, 0.1258], ["O", 0.4608, 0.3003, 0.0404], ["Zr", 0.839, 0.4659, 0.5015], ["Tm", 0.9377, 0.3963, 0.0155], ["O", 0.2211, 0.2945, 0.5434], ["O", 0.6794, 0.3614, 0.4911], ["Zr", 0.8212, 0.1466, 0.1288], ["Tm", 0.1034, 0.3684, 0.2695], ["Tm", 0.9412, 0.6286, 0.2837], ["O", 0.5551, 0.4933, 0.205], ["O", 0.3918, 0.997, 0.7279], ["O", 0.3425, 0.29, 0.8032], ["Tm", 0.2589, 0.9472, 0.0062], ["Tm", 0.6683, 0.347, 0.2821], ["O", 0.0983, 0.1939, 0.7211], ["Zr", 0.3939, 0.47, 0.2835], ["O", 0.4487, 0.6401, 0.3486], ["O", 0.438, 0.7358, 0.8383], ["Tm", 0.6179, 0.9162, 0.1056], ["O", 0.9177, 0.3642, 0.6521], ["O", 0.5547, 0.8452, 0.2752], ["O", 0.064, 0.7323, 0.1679], ["O", 0.14, 0.5197, 0.6849], ["Zr", 0.4605, 0.649, 0.9952], ["Zr", 0.3061, 0.8809, 0.5746], ["O", 0.6442, 0.2971, 0.7648], ["O", 0.2615, 0.4449, 0.145], ["O", 0.7983, 0.9768, 0.0465], ["O", 0.2754, 0.1519, 0.05], ["O", 0.6192, 0.1249, 0.1156], ["Zr", 0.4384, 0.1467, 0.1513], ["O", 0.6009, 0.9022, 0.9166], ["Zr", 0.2945, 0.3423, 0.9703], ["Tm", 0.6336, 0.3443, 0.9597], ["O", 0.3262, 0.6368, 0.5988], ["O", 0.1799, 0.773, 0.9293], ["O", 0.99, 0.2374, 0.1554], ["O", 0.9305, 0.0057, 0.2358], ["O", 0.2816, 0.8239, 0.4125], ["O", 0.431, 0.9627, 0.0933], ["O", 0.8687, 0.1512, 0.565], ["O", 0.2616, 0.0559, 0.5365], ["O", 0.0195, 0.501, 0.1607], ["Zr", 0.0514, 0.1414, 0.901], ["O", 0.8399, 0.8961, 0.4811], ["Tm", 0.1145, 0.088, 0.2208], ["Tm", 0.2585, 0.6513, 0.781], ["O", 0.4703, 0.2865, 0.3001], ["Tm", 0.6418, 0.6676, 0.2655], ["O", 0.9295, 0.632, 0.4744], ["Zr", 0.9425, 0.8598, 0.1131], ["O", 0.7608, 0.3282, 0.1076], ["O", 0.9502, 0.7471, 0.7137], ["O", 0.5578, 0.511, 0.9288], ["Zr", 0.0577, 0.8629, 0.8127], ["O", 0.4195, 0.4432, 0.4823], ["O", 0.4452, 0.2072, 0.5856], ["Zr", 0.0322, 0.2475, 0.5578], ["O", 0.8207, 0.7562, 0.21], ["O", 0.8725, 0.2074, 0.9277], ["O", 0.483, 0.8205, 0.5857], ["O", 0.6736, 0.6728, 0.4714], ["O", 0.6835, 0.0238, 0.731], ["O", 0.7679, 0.1707, 0.3072], ["O", 0.3022, 0.536, 0.9367], ["Tm", 0.786, 0.9059, 0.8594], ["O", 0.7888, 0.502, 0.3167], ["O", 0.9292, 0.8025, 0.9422], ["Zr", 0.5436, 0.9021, 0.7497], ["O", 0.6029, 0.7174, 0.0763], ["O", 0.1847, 0.8137, 0.6874], ["Zr", 0.5505, 0.3509, 0.6165], ["O", 0.0526, 0.5535, 0.9327], ["O", 0.1864, 0.0225, 0.834], ["Zr", 0.2393, 0.4839, 0.537], ["O", 0.8111, 0.4774, 0.8892]]}, "structure_after_r2scan": {"lattice_angstrom": [[11.125, -0.113, -0.068], [-0.113, 10.831, 0.152], [-0.068, 0.152, 11.224]], "sites_fractional": [["Tm", 0.8022, 0.1883, 0.7328], ["O", 0.2215, 0.9277, 0.1972], ["O", 0.2081, 0.5143, 0.3617], ["O", 0.0421, 0.1528, 0.3969], ["Tm", 0.6735, 0.5823, 0.7963], ["Zr", 0.3483, 0.1769, 0.4279], ["Zr", 0.8787, 0.0614, 0.4051], ["Zr", 0.1617, 0.6094, 0.0657], ["O", 0.9952, 0.4007, 0.4357], ["O", 0.2444, 0.2314, 0.2879], ["O", 0.5436, 0.5282, 0.6623], ["Zr", 0.8154, 0.7488, 0.5764], ["O", 0.6983, 0.7746, 0.7321], ["O", 0.0616, 0.0039, 0.0319], ["O", 0.4062, 0.0447, 0.3251], ["Zr", 0.4962, 0.6472, 0.5213], ["Zr", 0.2816, 0.1451, 0.7066], ["O", 0.1077, 0.3096, 0.9447], ["Tm", 0.9629, 0.5371, 0.7575], ["Zr", 0.3752, 0.8419, 0.2644], ["O", 0.7941, 0.5607, 0.6509], ["O", 0.9402, 0.0124, 0.7967], ["O", 0.3359, 0.7098, 0.1187], ["O", 0.4565, 0.3022, 0.0462], ["Zr", 0.834, 0.4679, 0.5024], ["Tm", 0.94, 0.3986, 0.0137], ["O", 0.2201, 0.2977, 0.539], ["O", 0.6771, 0.3549, 0.4902], ["Zr", 0.8245, 0.1488, 0.1282], ["Tm", 0.1005, 0.3608, 0.2781], ["Tm", 0.9506, 0.6232, 0.289], ["O", 0.5514, 0.497, 0.2066], ["O", 0.3872, 0.9892, 0.7254], ["O", 0.3386, 0.2787, 0.8134], ["Tm", 0.2588, 0.9386, 0.0116], ["Tm", 0.6678, 0.3457, 0.2796], ["O", 0.0982, 0.1944, 0.7195], ["Zr", 0.3911, 0.4693, 0.2846], ["O", 0.4455, 0.6456, 0.3448], ["O", 0.4431, 0.7278, 0.8392], ["Tm", 0.6133, 0.9233, 0.0996], ["O", 0.9127, 0.3604, 0.6517], ["O", 0.5594, 0.8481, 0.2706], ["O", 0.0656, 0.7322, 0.1636], ["O", 0.1401, 0.5162, 0.6818], ["Zr", 0.4663, 0.6418, 0.9978], ["Zr", 0.3045, 0.8722, 0.5753], ["O", 0.6438, 0.3016, 0.7633], ["O", 0.2597, 0.4449, 0.1482], ["O", 0.7975, 0.9778, 0.0477], ["O", 0.2696, 0.1518, 0.0622], ["O", 0.6179, 0.1365, 0.1134], ["Zr", 0.4333, 0.1493, 0.1596], ["O", 0.5971, 0.9123, 0.9126], ["Zr", 0.2907, 0.3388, 0.9738], ["Tm", 0.6308, 0.3275, 0.9628], ["O", 0.3261, 0.644, 0.6002], ["O", 0.1804, 0.7692, 0.9273], ["O", 0.9914, 0.2371, 0.1501], ["O", 0.9352, 0.0043, 0.2358], ["O", 0.2838, 0.8194, 0.4142], ["O", 0.4291, 0.9694, 0.0981], ["O", 0.8786, 0.1448, 0.5634], ["O", 0.2537, 0.0515, 0.5384], ["O", 0.0225, 0.4971, 0.1619], ["Zr", 0.0495, 0.1394, 0.8973], ["O", 0.8444, 0.8975, 0.4775], ["Tm", 0.1209, 0.0866, 0.2137], ["Tm", 0.2601, 0.647, 0.7837], ["O", 0.4735, 0.2865, 0.3078], ["Tm", 0.6465, 0.6694, 0.2649], ["O", 0.9246, 0.6382, 0.4773], ["Zr", 0.9408, 0.8578, 0.112], ["O", 0.7647, 0.334, 0.1064], ["O", 0.9472, 0.7446, 0.7143], ["O", 0.5632, 0.5035, 0.9336], ["Zr", 0.0564, 0.8591, 0.8129], ["O", 0.4166, 0.4494, 0.482], ["O", 0.438, 0.2068, 0.5897], ["Zr", 0.0332, 0.2532, 0.5578], ["O", 0.827, 0.7497, 0.213], ["O", 0.8702, 0.2063, 0.9256], ["O", 0.4851, 0.8243, 0.5829], ["O", 0.6709, 0.6733, 0.4713], ["O", 0.6854, 0.0293, 0.7262], ["O", 0.7713, 0.1709, 0.3035], ["O", 0.304, 0.5321, 0.9401], ["Tm", 0.7838, 0.9084, 0.8609], ["O", 0.787, 0.5035, 0.3199], ["O", 0.9266, 0.8021, 0.9427], ["Zr", 0.5445, 0.9049, 0.7454], ["O", 0.606, 0.7208, 0.0748], ["O", 0.1808, 0.811, 0.6904], ["Zr", 0.5498, 0.3502, 0.6138], ["O", 0.0567, 0.5542, 0.9294], ["O", 0.1869, 0.0217, 0.8393], ["Zr", 0.237, 0.4901, 0.5339], ["O", 0.8166, 0.4769, 0.8829]]}, "run_times": ["r²SCAN and HSE06 on the channel's crystal in our DFT code (8 atoms): 8 s on 16 vCPUs (Intel Xeon).", "melt, quench and vibrations of the glass with PET-MAD, 6 runs (98 atoms): 2,028 to 2,115 s each on 4 vCPUs (AMD EPYC).", "r²SCAN relaxation of the glass in our DFT code, 6 runs (98 atoms): 185 to 569 s each on 16 vCPUs (AMD EPYC, Intel Xeon).", "levels of the glass in our DFT code, once with HSE06 and twice with dielectric-dependent PBE0, 6 runs (98 atoms): 231 to 616 s each on 16 vCPUs (AMD EPYC, Intel Xeon).", "melt and quench of the insulator on the channel with PET-MAD, 10 runs (278 atoms): 1,113 to 1,383 s each on 16 vCPUs (AMD EPYC, Intel Xeon).", "r²SCAN relaxation of the stack in our DFT code, 10 runs (374 atoms): 397 to 728 s each on 16 vCPUs (Intel Xeon)."]}